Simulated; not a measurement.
{"series": "Responses to fields and strains: ZrO2, in a cell of 32 formula units, as a film at +1% strain", "what_changes": "the film's plane", "about": "These values are gathered from the members' own records, and the series may have further members that aren't given here. A pair of members is compared in the methods that have both. The methods disagree on it if two put it in opposite orders, each by more than any stated margin, and it's otherwise too close to tell if one is within that margin. Signs are counted likewise. A percentage is null where the mean size is within the margin. Agreement between methods doesn't show that they're right.", "quantities": [{"quantity": "the polar phase's static permittivity normal to the film", "methods_and_checks": ["DFT, for one domain at 0 K, from structures that the learned potential PET-MAD proposed. Each functional has its own relaxations. Against measurements, the static permittivity of stress-free cells in r²SCAN+rVV10 had errors of −31 to +145% (8 values) in HfO2 and its alloys and −11 to +27% (6 values) in ZrO2 and its alloys."], "agreement": {"margin": 0.3, "all methods": {"on_each_pair's_order": {"agree": 5, "disagree": 0, "too_close_to_tell": 1}}, "r²SCAN against r²SCAN+rVV10": {"on_each_pair's_order": {"agree": 5, "disagree": 0, "too_close_to_tell": 1}, "mean_difference": 0.95, "mean_absolute_difference_as_percent_of_the_mean_size": 3.6}, "PBEsol against r²SCAN+rVV10": {"on_each_pair's_order": {"agree": 5, "disagree": 0, "too_close_to_tell": 1}, "mean_difference": 1.12, "mean_absolute_difference_as_percent_of_the_mean_size": 4.3}, "LDA against r²SCAN+rVV10": {"on_each_pair's_order": {"agree": 5, "disagree": 0, "too_close_to_tell": 1}, "mean_difference": -0.85, "mean_absolute_difference_as_percent_of_the_mean_size": 3.2}}}, {"quantity": "the polar phase's e33, in C/m²", "methods_and_checks": ["DFT, for one domain at 0 K, from structures that the learned potential PET-MAD proposed. Each functional has its own relaxations. Signs are for an axis along the polarisation, as counted from the fluorite structure. This quantity wasn't checked against measurements in HfO2 or ZrO2."], "agreement": {"margin": 0.015, "all methods": {"on_each_pair's_order": {"agree": 6, "disagree": 0}}, "r²SCAN against r²SCAN+rVV10": {"on_each_pair's_order": {"agree": 6, "disagree": 0}, "mean_difference": 0.135, "mean_absolute_difference_as_percent_of_the_mean_size": 7.9}, "PBEsol against r²SCAN+rVV10": {"on_each_pair's_order": {"agree": 6, "disagree": 0}, "mean_difference": 0.095, "mean_absolute_difference_as_percent_of_the_mean_size": 5.5}, "LDA against r²SCAN+rVV10": {"on_each_pair's_order": {"agree": 6, "disagree": 0}, "mean_difference": -0.07, "mean_absolute_difference_as_percent_of_the_mean_size": 4.1}}}, {"quantity": "the polar phase's d33 with its plane clamped, in pm/V", "methods_and_checks": ["DFT, for one domain at 0 K, from structures that the learned potential PET-MAD proposed. Each functional has its own relaxations. Signs are for an axis along the polarisation, as counted from the fluorite structure. This quantity wasn't checked against measurements in HfO2 or ZrO2."], "agreement": {"margin": 0.05, "all methods": {"on_each_pair's_order": {"agree": 6, "disagree": 0}}, "r²SCAN against r²SCAN+rVV10": {"on_each_pair's_order": {"agree": 6, "disagree": 0}, "mean_difference": 0.03, "mean_absolute_difference_as_percent_of_the_mean_size": 8.4}, "PBEsol against r²SCAN+rVV10": {"on_each_pair's_order": {"agree": 6, "disagree": 0}, "mean_difference": 0.162, "mean_absolute_difference_as_percent_of_the_mean_size": 4.8}, "LDA against r²SCAN+rVV10": {"on_each_pair's_order": {"agree": 6, "disagree": 0}, "mean_difference": 0.295, "mean_absolute_difference_as_percent_of_the_mean_size": 13.0}}}, {"quantity": "the tetragonal phase's static permittivity normal to the film, with its fourfold axis in the film's plane", "methods_and_checks": ["DFT, for one domain at 0 K, from structures that the learned potential PET-MAD proposed. Each functional has its own relaxations. Against measurements, the static permittivity of stress-free cells in r²SCAN+rVV10 had errors of −31 to +145% (8 values) in HfO2 and its alloys and −11 to +27% (6 values) in ZrO2 and its alloys."], "agreement": {"margin": 0.7, "all methods": {"on_each_pair's_order": {"agree": 1, "disagree": 0}}, "r²SCAN against r²SCAN+rVV10": {"on_each_pair's_order": {"agree": 1, "disagree": 0}, "mean_difference": 11.1, "mean_absolute_difference_as_percent_of_the_mean_size": 15.5}, "PBEsol against r²SCAN+rVV10": {"on_each_pair's_order": {"agree": 1, "disagree": 0}, "mean_difference": 7.45, "mean_absolute_difference_as_percent_of_the_mean_size": 10.4}, "LDA against r²SCAN+rVV10": {"on_each_pair's_order": {"agree": 1, "disagree": 0}, "mean_difference": -11.2, "mean_absolute_difference_as_percent_of_the_mean_size": 15.6}}}, {"quantity": "the monoclinic phase's static permittivity normal to the film, with its long axis (when stress-free) in the film's plane and its twofold axis at about 45° to the film's normal"}]}